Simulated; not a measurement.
{"formula": "K2DyTmSe4", "space_group": "P2/m", "property": "effective masses", "method": {"name": "r²SCAN+rVV10 without spin–orbit coupling or phonons, as the bare bands' conductivity masses, averaged over each edge's carriers at 300 K", "program": "Our DFT code and BoltzTraP2 26.3.1", "known_error": "We have no test with 4f electrons in the core, and in our tests against HSE06 with spin–orbit coupling, r²SCAN's mean masses were 8% off for the electrons of 12 semiconductors and 13% off for the holes of nine, which were mostly too light."}, "notes": ["A carrier's mass is the harmonic mean over directions.", "The distance to the next band is the least at one k-point, among the states within 0.1 eV of the edge.", "Real 4f levels, which are left out, can lie within the gap, and then take the place of a band edge.", "Coordinates of k are in the reciprocal axes of the conventional cell.", "The remaining notes are on the crystal's structure and ground state.", "Dy and Tm are calculated as trivalent, with their 4f electrons held in the core, so those moments and levels are left out. Their PAW files are pslibrary's, regenerated with an added f projector that was set by agreement with VASP.", "Tm's empty 4f level may really lie below the conduction band, and narrow the gap.", "The gap in r²SCAN+rVV10 is usually too narrow, unless a real 4f level lies inside it."], "structure": {"cell": {"a": 7.17, "b": 4.138, "c": 7.918, "beta": 107.57}, "sites": [["K", "1a", 0, 0, 0], ["K", "1e", 0.5, 0.5, 0], ["Dy", "1f", 0, 0.5, 0.5], ["Tm", "1g", 0.5, 0, 0.5], ["Se", "2m", 0.2385, 0, 0.7069], ["Se", "2n", 0.2676, 0.5, 0.2945]], "relaxed_in": "r²SCAN+rVV10", "starting_structure": "a calculated one from the Alexandria database"}, "values": {"electron_mass_mₑ": 0.53, "electron_masses_by_direction_mₑ": {"along b": 0.46, "at 3° from a": 0.48, "at 3° from the normal to the ab plane": 0.73}, "electron_density_of_states_mass_mₑ": 1.1, "effective_density_of_conduction_states_at_300_K_per_cm3": 3.1e+19, "conduction_bottom_at": "zone-boundary point k = (0.5, 0.5, −0.5)", "distance_to_the_next_conduction_band_eV": 0.01, "hole_mass_mₑ": 0.68, "hole_masses_by_direction_mₑ": {"along a": 0.49, "along b": 0.49, "normal to the ab plane": 3.0}, "hole_density_of_states_mass_mₑ": 1.3, "effective_density_of_valence_states_at_300_K_per_cm3": 3.8e+19, "valence_top_at": "Γ", "distance_to_the_next_valence_band_eV": 0.0}, "ground_state": {"method": "r²SCAN+rVV10", "program": "our DFT code", "energy_above_hull_meV_per_atom": 1, "magnetic_order_without_4f_moments": "none"}, "notes_on_the_results": {"notes": ["The conduction band comes within 0.02 eV of its bottom at Γ too.", "Two bands meet at the valence top, to within 5 meV."]}, "run_times": {"this_property": ["Our DFT code, r²SCAN+rVV10 single point with band energies, 5 runs (8 atoms, 48 k-points): from 11 s (bands at 262 k-points) to 17 s (bands at 320 k-points) on 16 vCPUs (Intel Xeon), summing to 75 s.", "BoltzTraP2, band interpolation and Boltzmann transport (8 atoms, 5 bands, 580 irreducible k-points): 10 s on 4 vCPUs (AMD EPYC).", "Together these used 21 vCPU-minutes."]}}